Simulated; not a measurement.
{"series": "On GaF₃(01-12) at its fivefold site, a compound of Al hands one Cl to one Ga atom, and leaves with one of the surface's halogen atoms", "what_changes": "the ligands that stay", "about": "These values are gathered from the members' own records, and the series may have further members that aren't given here. A pair of members is compared in the methods that have both. The methods disagree on it if two put it in opposite orders, each by more than any stated margin, and it's otherwise too close to tell if one is within that margin. Signs are counted likewise. A percentage is null where the mean size is within the margin. Agreement between methods doesn't show that they're right.", "quantities": [{"quantity": "the largest rise on the whole way from the reactants to the products, any desorption included, in eV", "methods_and_checks": ["A model of a step in thermal atomic layer etching. Materials and reagents are varied systematically, so this pair needn't be a known or workable etch. A star marks what is bound to the surface. Each gas is the one written molecule, though some would condense or form dimers, as those of Al and Ga do strongly. Plane-wave PAW DFT on slabs in the DFT code, with no zero-point terms. A learned potential proposed the structures, r²SCAN+rVV10 converged them, and any other method is a single point on those. This sort missed our check against the temperatures at which chlorosilanes begin to exchange Cl for F on fluoride powders, which tests only an order. Over 14 cases, the path's highest point over the free reagent in r²SCAN+rVV10 put 16 of 22 like pairs (73%) in the measured order, where the mark was 75% and chance gives 50%. No other reagent or sort of surface was tested. Si(CH₃)₄, which doesn't react, lay above SiCl₄ on 5 of the 5 fluorides that have both values, where the mark was 5 of 6. No single step's measured barrier was found. RPBE has no dispersion term, so can put a state that dispersion binds, as it does a large adsorbed molecule, far too high. The methods' agreement is therefore also counted without it. A search with twice the effort and another seed led DFT to a highest saddle or a product over 0.1 eV lower in 8 of 28 repeated cases (by up to 1.19 eV), and to another sort of outcome in 3. On bare oxides alone, it found a lower one in 4 of 7. "], "members": [{"member": "AlCl(CH₃)₂", "note": "F* + AlCl(CH₃)₂ → Cl* + AlF(CH₃)₂. Al goes to a terminal F that isn't bonded to that Ga atom. Once the gas had left, the ligand moved to another atom. In r²SCAN+rVV10 it is the leaving molecule's desorption (with any later settling of the surface), after the exchange, from the most strongly bound state that a separate search found, into which no path was calculated. Along the path alone it's 1.90 eV. No saddle was found on its path.", "r²SCAN+rVV10": 2.67, "HSE06-D3(BJ)": 2.48, "rev-vdW-DF2": 2.23, "RPBE": 1.36, "ωB97M-V": 2.57}, {"member": "AlCl₂(CH₃)", "note": "F* + AlCl₂(CH₃) → Cl* + AlFCl(CH₃). Al goes to a terminal F that isn't bonded to that Ga atom. The Al–F bond is already made at the path's start, and its forming may have a barrier. In r²SCAN+rVV10 this path's own products lie 0.9 eV above the saddle. In r²SCAN+rVV10 another proposed path, which the kept run didn't follow, has a saddle 0.2 eV lower. Once the gas had left, the ligand moved to another atom. In r²SCAN+rVV10 it is the leaving molecule's desorption (with any later settling of the surface), after the exchange, from the most strongly bound state that a separate search found, into which no path was calculated. Along the path alone it's 2.05 eV. Its own record lists a doubt. ", "r²SCAN+rVV10": 2.65, "HSE06-D3(BJ)": 2.45, "rev-vdW-DF2": 2.18, "RPBE": 1.33, "ωB97M-V": 2.54}, {"member": "AlCl₃", "note": "F* + AlCl₃ → Cl* + AlFCl₂. Al goes to a terminal F that isn't bonded to that Ga atom. Once the gas had left, the ligand moved to another atom. In r²SCAN+rVV10 it is the leaving molecule's desorption (with any later settling of the surface), after the exchange, from the most strongly bound state that a separate search found, into which no path was calculated. Along the path alone it's 2.13 eV. No saddle was found on its path.", "r²SCAN+rVV10": 2.69, "HSE06-D3(BJ)": 2.51, "rev-vdW-DF2": 2.22, "RPBE": 1.36, "ωB97M-V": 2.59}], "agreement": {"margin": 0.03, "all methods but RPBE": {"on_each_member's_sign": {"agree": 3, "disagree": 0}, "on_each_pair's_order": {"agree": 1, "disagree": 0, "too_close_to_tell": 2}}, "all methods": {"on_each_member's_sign": {"agree": 3, "disagree": 0}, "on_each_pair's_order": {"agree": 0, "disagree": 0, "too_close_to_tell": 3}}, "HSE06-D3(BJ) against r²SCAN+rVV10": {"on_each_member's_sign": {"agree": 3, "disagree": 0}, "on_each_pair's_order": {"agree": 1, "disagree": 0, "too_close_to_tell": 2}, "mean_difference": -0.19, "mean_absolute_difference_as_percent_of_the_mean_size": 7.1, "mean_absolute_difference_in_changes_between_members_as_percent_of_their_mean_size": null}, "rev-vdW-DF2 against r²SCAN+rVV10": {"on_each_member's_sign": {"agree": 3, "disagree": 0}, "on_each_pair's_order": {"agree": 1, "disagree": 0, "too_close_to_tell": 2}, "mean_difference": -0.46, "mean_absolute_difference_as_percent_of_the_mean_size": 17.2, "mean_absolute_difference_in_changes_between_members_as_percent_of_their_mean_size": null}, "ωB97M-V against r²SCAN+rVV10": {"on_each_member's_sign": {"agree": 3, "disagree": 0}, "on_each_pair's_order": {"agree": 1, "disagree": 0, "too_close_to_tell": 2}, "mean_difference": -0.103, "mean_absolute_difference_as_percent_of_the_mean_size": 3.9, "mean_absolute_difference_in_changes_between_members_as_percent_of_their_mean_size": null}, "RPBE against r²SCAN+rVV10": {"on_each_member's_sign": {"agree": 3, "disagree": 0}, "on_each_pair's_order": {"agree": 0, "disagree": 0, "too_close_to_tell": 3}, "mean_difference": -1.32, "mean_absolute_difference_as_percent_of_the_mean_size": 49.4, "mean_absolute_difference_in_changes_between_members_as_percent_of_their_mean_size": null}}}, {"quantity": "the adsorption energy, in eV", "methods_and_checks": ["A model of a step in thermal atomic layer etching. Materials and reagents are varied systematically, so this pair needn't be a known or workable etch. A star marks what is bound to the surface. Each gas is the one written molecule, though some would condense or form dimers, as those of Al and Ga do strongly. Plane-wave PAW DFT on slabs in the DFT code, with no zero-point terms. A learned potential proposed the structures, r²SCAN+rVV10 converged them, and any other method is a single point on those. This sort missed our check against the temperatures at which chlorosilanes begin to exchange Cl for F on fluoride powders, which tests only an order. Over 14 cases, the path's highest point over the free reagent in r²SCAN+rVV10 put 16 of 22 like pairs (73%) in the measured order, where the mark was 75% and chance gives 50%. No other reagent or sort of surface was tested. Si(CH₃)₄, which doesn't react, lay above SiCl₄ on 5 of the 5 fluorides that have both values, where the mark was 5 of 6. No single step's measured barrier was found. RPBE has no dispersion term, so can put a state that dispersion binds, as it does a large adsorbed molecule, far too high. The methods' agreement is therefore also counted without it. A search with twice the effort and another seed led DFT to a highest saddle or a product over 0.1 eV lower in 8 of 28 repeated cases (by up to 1.19 eV), and to another sort of outcome in 3. On bare oxides alone, it found a lower one in 4 of 7. "], "members": [{"member": "AlCl(CH₃)₂", "note": "F* + AlCl(CH₃)₂ → Cl* + AlF(CH₃)₂. The gas is bound as an adduct, by its Al to the surface's F. Once the gas had left, the ligand moved to another atom.", "r²SCAN+rVV10": -2.33, "HSE06-D3(BJ)": -2.2, "rev-vdW-DF2": -2.0, "RPBE": -1.06, "ωB97M-V": -2.27}, {"member": "AlCl₂(CH₃)", "note": "F* + AlCl₂(CH₃) → Cl* + AlFCl(CH₃). The gas is bound as an adduct, by its Al to the surface's F. Once the gas had left, the ligand moved to another atom. Its own record lists a doubt.", "r²SCAN+rVV10": -2.51, "HSE06-D3(BJ)": -2.28, "rev-vdW-DF2": -2.04, "RPBE": -0.78, "ωB97M-V": -2.38}, {"member": "AlCl₃", "note": "F* + AlCl₃ → Cl* + AlFCl₂. The gas is bound as an adduct, by its Al to the surface's F. Once the gas had left, the ligand moved to another atom.", "r²SCAN+rVV10": -2.57, "HSE06-D3(BJ)": -2.33, "rev-vdW-DF2": -2.04, "RPBE": -0.62, "ωB97M-V": -2.49}], "agreement": {"margin": 0.03, "all methods but RPBE": {"on_each_member's_sign": {"agree": 3, "disagree": 0}, "on_each_pair's_order": {"agree": 2, "disagree": 0, "too_close_to_tell": 1}}, "all methods": {"on_each_member's_sign": {"agree": 3, "disagree": 0}, "on_each_pair's_order": {"agree": 0, "disagree": 3}}, "HSE06-D3(BJ) against r²SCAN+rVV10": {"on_each_member's_sign": {"agree": 3, "disagree": 0}, "on_each_pair's_order": {"agree": 3, "disagree": 0}, "mean_difference": 0.2, "mean_absolute_difference_as_percent_of_the_mean_size": 8.1, "mean_absolute_difference_in_changes_between_members_as_percent_of_their_mean_size": 45.8}, "rev-vdW-DF2 against r²SCAN+rVV10": {"on_each_member's_sign": {"agree": 3, "disagree": 0}, "on_each_pair's_order": {"agree": 2, "disagree": 0, "too_close_to_tell": 1}, "mean_difference": 0.443, "mean_absolute_difference_as_percent_of_the_mean_size": 17.9, "mean_absolute_difference_in_changes_between_members_as_percent_of_their_mean_size": 83.3}, "ωB97M-V against r²SCAN+rVV10": {"on_each_member's_sign": {"agree": 3, "disagree": 0}, "on_each_pair's_order": {"agree": 3, "disagree": 0}, "mean_difference": 0.09, "mean_absolute_difference_as_percent_of_the_mean_size": 3.6, "mean_absolute_difference_in_changes_between_members_as_percent_of_their_mean_size": 29.2}, "RPBE against r²SCAN+rVV10": {"on_each_member's_sign": {"agree": 3, "disagree": 0}, "on_each_pair's_order": {"agree": 0, "disagree": 3}, "mean_difference": 1.65, "mean_absolute_difference_as_percent_of_the_mean_size": 66.8, "mean_absolute_difference_in_changes_between_members_as_percent_of_their_mean_size": 283.3}}}, {"quantity": "the reaction energy, in eV", "methods_and_checks": ["A model of a step in thermal atomic layer etching. Materials and reagents are varied systematically, so this pair needn't be a known or workable etch. A star marks what is bound to the surface. Each gas is the one written molecule, though some would condense or form dimers, as those of Al and Ga do strongly. Plane-wave PAW DFT on slabs in the DFT code, with no zero-point terms. A learned potential proposed the structures, r²SCAN+rVV10 converged them, and any other method is a single point on those. This sort missed our check against the temperatures at which chlorosilanes begin to exchange Cl for F on fluoride powders, which tests only an order. Over 14 cases, the path's highest point over the free reagent in r²SCAN+rVV10 put 16 of 22 like pairs (73%) in the measured order, where the mark was 75% and chance gives 50%. No other reagent or sort of surface was tested. Si(CH₃)₄, which doesn't react, lay above SiCl₄ on 5 of the 5 fluorides that have both values, where the mark was 5 of 6. No single step's measured barrier was found. RPBE has no dispersion term, so can put a state that dispersion binds, as it does a large adsorbed molecule, far too high. The methods' agreement is therefore also counted without it. A search with twice the effort and another seed led DFT to a highest saddle or a product over 0.1 eV lower in 8 of 28 repeated cases (by up to 1.19 eV), and to another sort of outcome in 3. On bare oxides alone, it found a lower one in 4 of 7. "], "members": [{"member": "AlCl(CH₃)₂", "note": "F* + AlCl(CH₃)₂ → Cl* + AlF(CH₃)₂. Once the gas had left, the ligand moved to another atom. A first search with the ligand held on the reacting atom put it 0.2 eV higher in r²SCAN+rVV10.", "r²SCAN+rVV10": -0.43, "HSE06-D3(BJ)": -0.46, "rev-vdW-DF2": -0.48, "RPBE": -0.33, "ωB97M-V": -0.48}, {"member": "AlCl₂(CH₃)", "note": "F* + AlCl₂(CH₃) → Cl* + AlFCl(CH₃). Once the gas had left, the ligand moved to another atom. A first search with the ligand held on the reacting atom put it 0.2 eV higher in r²SCAN+rVV10. Its own record lists a doubt.", "r²SCAN+rVV10": -0.45, "HSE06-D3(BJ)": -0.48, "rev-vdW-DF2": -0.5, "RPBE": -0.35, "ωB97M-V": -0.5}, {"member": "AlCl₃", "note": "F* + AlCl₃ → Cl* + AlFCl₂. Once the gas had left, the ligand moved to another atom. A first search with the ligand held on the reacting atom put it 0.2 eV higher in r²SCAN+rVV10.", "r²SCAN+rVV10": -0.44, "HSE06-D3(BJ)": -0.47, "rev-vdW-DF2": -0.48, "RPBE": -0.34, "ωB97M-V": -0.49}], "agreement": {"margin": 0.03, "all methods but RPBE": {"on_each_member's_sign": {"agree": 3, "disagree": 0}, "on_each_pair's_order": {"agree": 0, "disagree": 0, "too_close_to_tell": 3}}, "all methods": {"on_each_member's_sign": {"agree": 3, "disagree": 0}, "on_each_pair's_order": {"agree": 0, "disagree": 0, "too_close_to_tell": 3}}, "HSE06-D3(BJ) against r²SCAN+rVV10": {"on_each_member's_sign": {"agree": 3, "disagree": 0}, "on_each_pair's_order": {"agree": 0, "disagree": 0, "too_close_to_tell": 3}, "mean_difference": -0.03, "mean_absolute_difference_as_percent_of_the_mean_size": 6.8, "mean_absolute_difference_in_changes_between_members_as_percent_of_their_mean_size": null}, "rev-vdW-DF2 against r²SCAN+rVV10": {"on_each_member's_sign": {"agree": 3, "disagree": 0}, "on_each_pair's_order": {"agree": 0, "disagree": 0, "too_close_to_tell": 3}, "mean_difference": -0.0467, "mean_absolute_difference_as_percent_of_the_mean_size": 10.6, "mean_absolute_difference_in_changes_between_members_as_percent_of_their_mean_size": null}, "ωB97M-V against r²SCAN+rVV10": {"on_each_member's_sign": {"agree": 3, "disagree": 0}, "on_each_pair's_order": {"agree": 0, "disagree": 0, "too_close_to_tell": 3}, "mean_difference": -0.05, "mean_absolute_difference_as_percent_of_the_mean_size": 11.4, "mean_absolute_difference_in_changes_between_members_as_percent_of_their_mean_size": null}, "RPBE against r²SCAN+rVV10": {"on_each_member's_sign": {"agree": 3, "disagree": 0}, "on_each_pair's_order": {"agree": 0, "disagree": 0, "too_close_to_tell": 3}, "mean_difference": 0.1, "mean_absolute_difference_as_percent_of_the_mean_size": 22.7, "mean_absolute_difference_in_changes_between_members_as_percent_of_their_mean_size": null}}}]}